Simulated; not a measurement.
{"material": "amorphous Si₁₂Te₈₀Se₈", "nominal_atomic_percent": {"Se": 8.0, "Si": 12.0, "Te": 80.0}, "how_its_cells_were_made": "A learned potential (a NEP) cooled 6 melts of about 100 atoms (starting temperature 1200 K) at 0.7 K/ps, under 0.3 GPa, and another, PET-MAD, annealed them. VASP, in r²SCAN+rVV10 without spin, then relaxed each glass's atoms and volume at 0 K. The melts were cooled under a load, which was chosen to bring six trial glasses near their measured densities. So fast a quench leaves more disorder than a real glass has, and the composition may really crystallise or unmix.", "cell": "Number 1 of 6. One cell's values scatter about the glass's.", "atoms_in_the_cell": {"Se": 8, "Si": 12, "Te": 80}, "structure": {"method": "A learned potential's quench, last relaxed in r²SCAN+rVV10 by our DFT code.", "cubic_cell_side_angstrom": 15.322, "positions_angstrom": {"Se": [[1.6, 9.35, 10.05], [0.72, 3.67, 12.32], [2.46, 3.58, 1.29], [14.49, 12.31, 9.77], [11.88, 7.83, 14.19], [7.02, 12.7, 7.63], [5.06, 14.1, 5.05], [3.24, 6.09, 10.88]], "Si": [[14.46, 5.08, 13.26], [2.39, 11.05, 11.38], [6.31, 12.22, 5.5], [14.93, 11.06, 5.13], [12.1, 1.59, 8.45], [0.29, 10.61, 8.65], [5.92, 14.65, 7.1], [0.21, 3.94, 1.42], [2.93, 2.55, 3.26], [1.03, 5.4, 10.84], [0.52, 12.43, 11.65], [3.28, 5.48, 8.67]], "Te": [[0.86, 4.9, 8.38], [0.05, 0.44, 6.39], [6.64, 10.27, 2.41], [12.56, 14.25, 4.06], [4.87, 10.22, 5.23], [5.0, 3.66, 8.13], [4.48, 15.29, 1.07], [8.87, 12.58, 11.73], [14.64, 8.54, 5.14], [7.02, 14.41, 1.89], [10.55, 10.4, 8.69], [9.58, 4.54, 3.84], [4.68, 1.76, 10.21], [6.78, 7.01, 9.98], [3.18, 6.19, 14.31], [9.82, 8.6, 2.16], [11.99, 4.5, 2.28], [8.38, 11.89, 4.08], [14.4, 2.07, 0.08], [11.5, 1.78, 1.79], [5.88, 6.49, 13.4], [9.7, 15.27, 5.97], [14.54, 4.19, 3.76], [2.08, 7.76, 3.07], [7.41, 10.47, 15.06], [12.19, 12.12, 12.97], [6.97, 6.58, 0.63], [1.72, 0.28, 3.47], [13.88, 8.96, 7.82], [0.09, 6.11, 0.08], [3.59, 12.44, 15.08], [5.49, 2.5, 2.98], [5.97, 8.65, 7.83], [15.27, 9.15, 1.94], [11.23, 2.83, 6.42], [3.84, 8.06, 0.97], [10.89, 13.46, 1.9], [12.36, 4.01, 13.92], [8.26, 4.87, 8.71], [6.52, 6.93, 4.13], [11.75, 9.74, 0.6], [7.86, 2.87, 14.72], [10.37, 0.24, 13.3], [14.57, 6.99, 11.63], [6.6, 4.23, 4.96], [12.29, 5.31, 7.17], [3.93, 14.58, 12.35], [1.03, 14.84, 12.19], [2.47, 1.74, 6.67], [2.14, 4.14, 5.0], [4.65, 1.36, 14.01], [8.17, 10.2, 10.31], [12.71, 12.1, 5.8], [2.51, 10.08, 13.74], [8.94, 1.9, 2.95], [14.55, 1.29, 8.91], [8.91, 1.34, 10.84], [11.86, 2.84, 10.68], [7.0, 14.49, 10.92], [7.46, 3.44, 12.03], [9.25, 5.22, 15.11], [1.0, 0.03, 0.82], [3.99, 11.49, 2.33], [0.29, 11.75, 2.78], [10.77, 5.77, 9.46], [14.8, 11.06, 13.54], [8.43, 7.8, 5.87], [10.07, 8.51, 12.46], [10.96, 7.42, 4.42], [10.9, 14.67, 8.47], [7.47, 1.31, 7.05], [12.58, 0.19, 11.51], [5.59, 9.36, 11.89], [3.66, 7.3, 6.99], [3.82, 14.98, 8.55], [12.43, 14.2, 15.0], [1.54, 11.58, 6.69], [12.05, 9.85, 10.92], [4.63, 11.69, 10.47], [7.99, 13.24, 14.92]]}}, "density": {"method": "The volume that VASP's r²SCAN+rVV10 gave after the learned potential's quench.", "known_error": "It was about 4% under the measured density in 32 chalcogenide glasses and films.", "g_per_cm3": 5.16}, "thermal_conductivity": {"method": "Calculated by the harmonic theory of Allen and Feldman, in r²SCAN+rVV10 without spin, by our plane-wave PAW DFT code. That relaxed the cell's atoms again at its volume, to 0.003 eV/Å, and found its force constants by perturbation theory, at 300 eV and Γ. They were interpolated to 4×4×4 wavevectors, with the long-ranged forces of the Born charges. A mode's diffusivity sums its couplings to the others by the heat flux, and we gave that sum's delta function a Gaussian's standard deviation of 0.28 meV, which is four spacings of the lower half of the modes. The modes have Bose–Einstein statistics, and the structure is frozen at every temperature. Anharmonicity, the long free paths of sound waves, any electrons' heat and a film's interfaces are left out.", "known_error": "It usually reads low, and it failed its check on changes. For about 35 chalcogenide glasses and films at room temperature, it gave a median of about 0.75 of the measured value, and 0.6 to 1.15 for eight in ten. Most bulk selenides read about 0.7, as did Ge₂Sb₂Te₅, the best-measured film, while one laboratory's films and two Te-rich glasses mostly read high. It followed the changes among bulk Ge–Ga–Se glasses, but among like tellurides it did worse than assuming none. Other temperatures are unchecked, and many such glasses soften or crystallise below 600 K.", "at_300_k_w_per_m_k": 0.125, "along_x_y_and_z_at_300_k_w_per_m_k": [0.135, 0.102, 0.137], "by_temperature_w_per_m_k": {"100 K": 0.118, "150 K": 0.122, "200 K": 0.124, "250 K": 0.124, "300 K": 0.125, "400 K": 0.125, "500 K": 0.125, "600 K": 0.125}}, "dielectric_response": {"method": "Perturbation theory in r²SCAN+rVV10 by our DFT code, on one shifted k-point, with the ions' part from the harmonic modes at Γ. One soft mode can dominate that part in a cell.", "known_error": "These weren't checked against measurements, and defect levels in a quenched cell's gap can inflate them. In 99 chalcogenide cells the electronic constant was a median 6% above that of a method in VASP, and the static one 9%. In this cell, the program warned that the k-points may be too few for this response.", "electronic_dielectric_constant": 15.5, "static_dielectric_constant": 29.8, "mean_born_charges_e": {"Se": -1.47, "Si": 2.22, "Te": -0.19}}, "run_times": ["r²SCAN+rVV10 relaxation, perturbation theory with a field and Allen–Feldman sums in our DFT code (100 atoms): 3,256 s on 16 vCPUs (AMD EPYC)."]}